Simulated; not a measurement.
{"formula": "CaHAt2", "space_group": "P-1", "property": "refractive index and optical absorption", "method": {"name": "r²SCAN+rVV10 by independent particles, moved to HSE06's gap, without excitons, local fields, phonons or spin–orbit coupling", "program": "dft", "known_error": "In our tests on 54 crystals with direct gaps over 1.2 eV, it missed the refractive index measured below the gap by 3% on average, while Abbe numbers were about a quarter too high, and absorption near the edge was often only half the measured."}, "notes": ["Local fields would lower the index and the absorption most for light polarised perpendicular to its layers. In our tests on four layered semiconductors, that index less the one within the layers was 0.2 to 0.6 too high, so a large birefringence may be half the real one, and a small one many times too small or of the wrong sign. If p, d or f levels of At form a band edge, spin–orbit coupling mixes them, which can brighten a weak or forbidden transition, though not one that parity forbids.", "The onsets rest on HSE06's gap, which is too narrow in such halides, and leave out excitons, which lower a real edge and so take back part of that error. In our tests on five, that gap lay from 1.5 eV under the measured edge of absorption to 0.3 above it.", "Coordinates of k are in the reciprocal axes of the conventional cell.", "The remaining notes are on the crystal's structure and ground state.", "Nearly all the compounds of At from which the hull is built are copies of like elements' compounds, so a missing competing phase is likelier than usual.", "Spin–orbit coupling, left out unless a result names it, is strong in At. In our r²SCAN tests it raised four astatides' formation energies by 0.2 eV per At atom, lowered KAtF₄'s by as much, and narrowed the astatides' gaps by up to 0.9 eV.", "The gap in r²SCAN+rVV10 is typically 20 to 30% too narrow, by our tests.", "With spin–orbit coupling a gap in r²SCAN+rVV10 is usually too narrow, so it needn't be nearer the real one than the gap without."], "caution": "Some of these results are doubtful; see the notes after them.", "values": {"refractive_index_at_long_wavelengths": 2.0, "electronic_permittivity": 4.0, "refractive_index_at_589_nm": 2.07, "refractive_index_at_589_nm_by_polarisation": {"nearly perpendicular to the ab plane": 2.04, "at 39° from b": 2.08, "at 40° from a": 2.09}, "birefringence_at_long_wavelengths": 0.041, "birefringence_at_589_nm": 0.048, "abbe_number": 20, "onset_of_direct_absorption_at_1_per_μm_eV": 4.64, "onset_above_band_gap_eV": 0.23, "onset_of_direct_absorption_at_10_per_μm_eV": 4.93, "direct_absorption_at_589_nm_per_μm": 0, "efficiency_of_an_ideal_solar_cell_0.5_μm_thick_by_direct_absorption_percent": 0.0}, "structure": {"cell": {"a": 4.588, "b": 7.972, "c": 9.023, "alpha": 116.78, "beta": 104.64, "gamma": 90.07}, "sites": [["Ca", "2i", 0.2448, 0.2461, 0.4912], ["H", "2i", 0.0584, 0.0296, -0.0033], ["At", "2i", 0.132, 0.4704, 0.2625], ["At", "2i", 0.371, 0.0487, 0.7407]], "relaxed_in": "r²SCAN+rVV10", "starting_structure": "a guess, made by putting other elements into another crystal's structure, with its cell estimated from like compounds, by learned potentials and a fit to DFT's volumes"}, "ground_state": {"method": "r²SCAN+rVV10", "program": "dft", "energy_above_hull_meV_per_atom": 22, "magnetic_order": "none"}, "notes_on_the_results": {"notes": ["Every transition is moved up by 0.53 eV, which makes the least direct gap 4.41 eV, as in HSE06. That is also its band gap.", "The transition across r²SCAN+rVV10's least direct gap, at a point near k = (0, 0, 0.07), is weak: its Kane energy 2|p|²/m is 0.35 eV, as a mean over polarisations. That is summed over the 2 transitions within about 0.03 eV of the lowest. The first transition at that point whose mean Kane energy is 1 eV or more lies 0.28 eV higher.", "The polarisations' onsets lie close together: their spread, from where one reaches 1 per μm to where all do, is 0.08 eV.", "Up to 11 eV, the mean ε₂, smoothed by 0.1 eV, has peaks of 6.4 at 5.3 eV and 8.3 at 6.5 eV.", "Spin–orbit coupling, which is left out, narrows the least direct gap by 0.99 eV, and may move the onsets by as much."]}, "run_times": {"this_property": ["HSE06 single point with band energies (8 atoms, 24 k-points, bands at 6 k-points): 25 s on 16 vCPUs (Intel Xeon).", "r²SCAN+rVV10 single point with independent-particle optics, 2 runs (8 atoms, 60 k-points): 25 s (1 k-point for the optics, 33 empty bands) and 8.3 min (59 empty bands, k·p interpolation between the k-points) on 4 vCPUs (AMD EPYC).", "Together these used 42 vCPU-minutes."]}}